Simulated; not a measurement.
{"formula": "Ag3IrCl8", "space_group": "C222", "property": "relaxed structure and formation energy", "method": {"name": "r²SCAN+rVV10", "program": "dft", "known_error": "On compounds with a large volume per atom in our tests, it missed measured formation enthalpies by 0.06 eV per atom and volumes by 1.7% on average. Its competing phases and elements may have used any of our builds. Put on one zero, their energies agreed within 0.13 meV per atom in nine of ten, but about one magnetic run in fifty ended in another state."}, "notes": ["The values with spin–orbit coupling rest on a further run, with no atom moved and the spins started along c. All the others leave it out.", "The hull is built from a list of measured and predicted phases of these elements, in the same method. Most of those were relaxed by a learned potential and then loosely by DFT, which in a few left the potential's cell as it was.", "In our tests the cohesive energies of 22 transition metals missed by 0.4 eV per atom on average, and a compound carries its elements' errors in proportion.", "The states at the Fermi level are averaged over about 0.1 eV.", "A label such as Ag1 counts that element's sites, in the structure's order.", "The formation energy is relative to fcc Ag, fcc Ir and Cl₂ molecules.", "Our list of phases has no other structure of this formula, so none was compared.", "Without a U, r²SCAN+rVV10 can turn an insulating oxide or halide with moments into a metal.", "r²SCAN+rVV10 can give a metal moments that are too large, or that the real one lacks, and can choose the wrong order."], "structure": {"cell": {"a": 6.956, "b": 10.858, "c": 7.581}, "sites": [["Ag", "2a", 0, 0, 0], ["Ag", "4k", 0.25, 0.25, 0.7549], ["Ir", "2d", 0, 0, 0.5], ["Cl", "4g", 0, 0.2267, 0], ["Cl", "4h", 0, 0.2148, 0.5], ["Cl", "8l", 0.2396, -0.003, 0.7154]], "relaxed_in": "r²SCAN+rVV10", "before_relaxation": {"source": "a calculated one from the Alexandria database", "space_group": "C222", "cell": {"a": 7.009, "b": 11.584, "c": 7.779}, "sites": [["Ag", "2a", 0, 0, 0], ["Ag", "4k", 0.25, 0.25, 0.7555], ["Ir", "2d", 0, 0, 0.5], ["Cl", "4g", 0, 0.2119, 0], ["Cl", "4h", 0, 0.2023, 0.5], ["Cl", "8l", 0.2358, 0.0024, 0.7125]]}}, "values": {"formation_energy_eV_per_atom": -0.672, "energy_above_hull_meV_per_atom": 2, "cohesive_energy_eV_per_atom": 2.97, "band_gap_eV": 0.0, "states_at_fermi_level_per_eV_per_atom": 0.32, "unenhanced_sommerfeld_coefficient_mJ_per_K2_per_mol_of_atoms": 0.75, "density_g_per_cm3": 4.64, "volume_Å3_per_atom": 23.86, "magnetic_order": "antiferromagnetic", "kind_of_order_is_decided_in_this_method": true, "net_moment_μB_per_formula_unit": 0.0, "formation_energy_with_spin_orbit_eV_per_atom": -0.678, "band_gap_with_spin_orbit_eV": 0.0, "states_at_fermi_level_with_spin_orbit_per_eV_per_atom": 0.42, "dimensions_of_bonding": 3, "is_polar": false, "nearest_neighbours_Å": {"Ir–Cl": 2.33, "Ag–Cl": 2.46}, "neighbours": {"Ag1": "6 Cl (2 at 2.46 and 4 at 2.73 Å) [AgCl₆ octahedron, uneven bonds, angles 75 to 105°]", "Ag2": "6 Cl (2 at 2.56, 2 at 2.63 and 2 at 2.76 Å) [AgCl₆ octahedron, angles 76 to 101°]", "Ir": "6 Cl at 2.33 Å [IrCl₆ octahedron]", "Cl1": "3 Ag (1 at 2.46 and 2 at 2.56 Å)", "Cl2": "1 Ir at 2.33 Å and 2 Ag at 2.63 Å", "Cl3": "1 Ir at 2.33 Å and 2 Ag at 2.73 and 2.76 Å"}, "shortest_distances_of_other_pairs_Å": {"Ag–Ag": 3.72, "Ag–Ir": 3.76}, "lowest_mixture_of_other_formulas": [{"formula": "Ag2IrCl6", "space_group": "R-3", "share_of_atoms": 0.6, "formation_energy_eV_per_atom": -0.705, "structure_is_by_analogy": true}, {"formula": "Ag3Cl5", "space_group": "C2/m", "share_of_atoms": 0.267, "formation_energy_eV_per_atom": -0.621, "structure_is_by_analogy": true}, {"formula": "AgIrCl6", "space_group": "C2", "share_of_atoms": 0.133, "formation_energy_eV_per_atom": -0.647, "structure_is_by_analogy": true}], "energy_above_that_mixture_meV_per_atom": 2}, "notes_on_the_results": {"notes": ["DFT reaches this structure both by itself and after a learned potential has taken the relaxation's first steps. No distortion of lower symmetry was looked for, except any that an order of spins or orbitals brings, so the crystal may be unstable against one.", "Through its 6 Cl, Ag1 shares edges with 4 Ag and 2 Ir. Through its 6 Cl, Ag2 shares edges with 2 Ag and 2 Ir, and corners with 4 Ag (Ag–Cl–Ag 163 to 169°). Through its 6 Cl, Ir shares edges with 6 Ag.", "The relaxed crystal is itself among the listed phases, one from Alexandria."]}, "run_times": {"relaxation_and_ground_state": ["The learned potential PET-MAD, first guess at the structure, which DFT may not use (12 atoms): 14 s on 4 vCPUs (AMD EPYC).", "r²SCAN+rVV10 single point, 8 runs (12 atoms): from 13 s (60 k-points, light settings) to 34 s (60 k-points, spin-polarised, light settings) on 4 vCPUs (Intel Xeon), summing to 3.2 min.", "r²SCAN+rVV10 single point, 8 runs (spin-polarised): from 10 s (12 atoms, 108 k-points, light settings) to 2.4 min (24 atoms, 192 k-points) on 16 vCPUs, summing to 4.5 min.", "r²SCAN+rVV10 relaxation, 3 runs (12 atoms, spin-polarised): from 12 s (60 k-points, 4 steps) to 28 s (144 k-points, 6 steps) on 16 vCPUs, summing to 64 s.", "r²SCAN+rVV10 single point with band energies (24 atoms, 192 k-points, bands at 110 k-points, spin-polarised): 4.1 min on 16 vCPUs (Intel Xeon).", "r²SCAN+rVV10 single point with density of states (24 atoms, 45 k-points, 360-point k-mesh for the density of states, spin-polarised): 62 s on 16 vCPUs (AMD EPYC).", "r²SCAN+rVV10+SOC single point with density of states (24 atoms, 45 k-points, 360-point k-mesh for the density of states): 2.3 min on 16 vCPUs (AMD EPYC).", "Together these used 3.7 vCPU-hours."]}}